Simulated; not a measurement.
{"formula": "Pd4PtCu", "space_group": "P2/m", "property": "electric field gradients and quadrupole couplings", "method": {"name": "r²SCAN", "program": "our DFT code", "known_error": "These runs use our DFT code's usual PAW data, as the ground state did."}, "notes": ["The gradients are for atoms at rest. Vzz is the tensor's principal value of largest size. A coupling is the size of eQVzz/h, for the isotope's tabulated quadrupole moment Q (Stone, IAEA, INDC(NDS)-0833, 2021). A site's number counts its element's sites in the structure's order.", "Spin–orbit coupling is left out, which can move the gradients at and beside Pt. In our tests it moved some heavy elements' by next to nothing, and Bi's in Bi₂Se₃ by over half.", "We haven't compared a gradient at Pt with measurement, so the known error doesn't cover it.", "The gradients are those of the magnetic state, whose order, uneven filling of the orbitals or slight distortion can give a site a gradient or an asymmetry that the structure's symmetry forbids. Where it makes a site's atoms differ, the largest is given. An NQR line leaves out the hyperfine field of that order, which would split it."], "caution": "Some of these results are doubtful; see the notes after them.", "structure": {"cell": {"a": 4.74, "b": 2.747, "c": 6.676, "beta": 90.2}, "sites": [["Pd", "2m", 0.3347, 0, 0.3286], ["Pd", "2n", 0.1694, 0.5, 0.6716], ["Pt", "1a", 0, 0, 0], ["Cu", "1e", 0.5, 0.5, 0]], "relaxed_in": "r²SCAN", "starting_structure": "a calculated one from the Alexandria database"}, "values": {"sites": {"Pd1": {"Vzz_1e21_V_per_m2": -1.53, "asymmetry": 0.66, "isotope": "105Pd", "quadrupole_coupling_size_MHz": 24.5, "highest_NQR_line_MHz": 6.85}, "Pd2": {"Vzz_1e21_V_per_m2": 1.05, "asymmetry": 0.25, "isotope": "105Pd", "quadrupole_coupling_size_MHz": 16.7, "highest_NQR_line_MHz": 4.96}, "Pt": {"Vzz_1e21_V_per_m2": -3.71, "asymmetry": 0.84, "Vzz_axis": "along a"}, "Cu": {"Vzz_1e21_V_per_m2": 0.98, "asymmetry": 0.15, "isotope": "63Cu", "quadrupole_coupling_size_MHz": 5.21, "highest_NQR_line_MHz": 2.61}}}, "ground_state": {"method": "r²SCAN", "program": "our DFT code", "energy_above_hull_meV_per_atom": 13, "magnetic_order": "ferromagnetic", "kind_of_order_is_decided_in_this_method": false}, "notes_on_the_results": {"notes": ["By Löwdin's projections in our DFT code, Pt's d orbitals hold 9.02 electrons, and dxy + dx²−y² − (dxz + dyz)/2 − dz² is −0.18, with z along the axis of Vzz. These counts move charge from anions to cations, so they compare only between sites with like neighbours, and to about 0.03 electron. A positive imbalance makes Vzz more positive, but uneven p orbitals, which aren't counted, often outweigh it.", "The gradient at Pd1, Pd2 and Pt is what is left of large parts that cancel. In our repeats of gradients over 0.3 × 10²¹ V/m² that passed our other checks, our DFT code's and VASP's sizes differed by over a quarter at 3 of 36 sites of Pd.", "At Pd1, Pd2 and Cu, a coarser mesh of k-points may change the gradient by up to a quarter, or by 0.04 × 10²¹ V/m² where it is small.", "Where the asymmetry is near 1, Vzz's sign and axis say little.", "The remaining notes are on the crystal's structure and ground state.", "The magnetic order is undecided, since the lowest states are too close to rank with confidence. DFT often gives a metal weak moments that the real one lacks, so this one's may not be real.", "Spin–orbit coupling takes the ground state's largest spin moment from 0.24 to 0.16 μB."]}, "run_times": {"this_property": ["Our DFT code, r²SCAN single point with electric field gradients, 3 runs (6 atoms, 4,320 k-points, spin-polarised): 74 s to 2.9 min each on 16 vCPUs (Intel Xeon), summing to 6.9 min.", "Our DFT code, r²SCAN search for the lowest filling of the orbitals with electric field gradients (6 atoms, 4,320 k-points, spin-polarised): 1.9 min on 16 vCPUs (Intel Xeon).", "Our DFT code, r²SCAN single point with electric field gradients on a coarser k-mesh as a check, 3 runs (6 atoms, 2,100 k-points, spin-polarised): 87 s to 1.9 min each on 16 vCPUs (Intel Xeon), summing to 5.2 min.", "Our DFT code, r²SCAN search for the lowest filling of the orbitals with electric field gradients on a coarser k-mesh as a check (6 atoms, 2,100 k-points, spin-polarised): 68 s on 16 vCPUs (Intel Xeon).", "Our DFT code, r²SCAN single point (6 atoms, 972 k-points, spin-polarised): 59 s on 16 vCPUs (AMD EPYC).", "Together these used 4.3 vCPU-hours."]}}